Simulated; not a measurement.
{"formula": "Ca3(BO3)2", "space_group": "R-3c", "property": "point defect", "of": {"defect": "Cl on O's site"}, "method": {"name": "DD-RSH-CAM supercell at one k-point, with the atoms held where r²SCAN left them after a search in PBEsol, and corrected for its size", "program": "VASP 6.6.1, with our DFT code for the band gap and the permittivities, and pydefect 0.10.1 for the correction", "known_error": "Seventeen donors' levels were 0.19 eV from measured ones on average, but the six deeper than 0.1 eV were 0.4 off and the worst 1.7."}, "notes": ["Charges from +1 to −1 were calculated, in a supercell of 88 atoms whose images lie 10.7 Å apart. There, at one mean-value k-point, away from Γ, VASP relaxed ten defect structures with PBEsol, and then, with r²SCAN, the best at each charge that the defect held. A relaxation stops, often at its first step in the second functional, once it is predicted to gain under 4 meV more in the first or 8 meV in the second, and that gain is counted. One that runs out of steps may have up to 50 meV left. The size correction (after Kumagai and Oba) uses a static permittivity of 9.1 to 12.4 by axis.", "Only the nearest neighbours are listed, so longer bonds may be left out.", "In our tests on nine oxides of Zn, Cd or main-group metals, DD-RSH-CAM's gap was always wider than the measured one, by 0.7 eV on average. So this gap may be too wide, and levels may lie nearer one edge or both than is given.", "The remaining notes are on the crystal's structure and ground state.", "The gap in r²SCAN is typically 20 to 30% too narrow, by our tests."], "caution": "The crystal's structure or ground state is in some doubt; see the notes after the results.", "values": {"host_band_gap_eV": 8.79, "stable_charges": [1, -1], "transition_levels": [{"charges": "+1/-1", "above_valence_band_eV": 6.17, "below_conduction_band_eV": 2.62}]}, "structure": {"cell": {"a": 8.624, "c": 11.773}, "sites": [["Ca", "18e", 0.3586, 0, 0.25], ["B", "12c", 0, 0, 0.1174], ["O", "36f", 0.0129, 0.1663, 0.385]], "relaxed_in": "r²SCAN", "starting_structure": "a measured one from the Crystallography Open Database"}, "ground_state": {"method": "r²SCAN", "program": "our DFT code", "energy_above_hull_meV_per_atom": 0, "magnetic_order": "none"}, "notes_on_the_results": {"notes": ["VASP then ran DD-RSH-CAM on three of the defect's structures and on the perfect cell, with the atoms held. Those are the states that were stable in r²SCAN or might become so, and the hybrid hasn't tested any other charge. The valence-band top is the perfect cell's highest level, moved by r²SCAN's step from its k-point to the true top, and the gap of 8.8 eV is DD-RSH-CAM's by our DFT code. DD-RSH-CAM's share of exact exchange falls from 100% at short range to 33% at long range, which is the inverse of the crystal's electronic permittivity, and is half way between at 0.3 Å.", "As the Fermi level rises through the gap, the defect's charge goes from +1 to −1. (+1/−1) lies 6.17 eV above the valence-band top and 2.62 eV below the conduction-band bottom. It takes more than one electron at once (negative U), and there the charge 0 lies 0.40 eV higher.", "Counting from the valence-band top, the study from r²SCAN's energies, in HSE06's gap of 6.8 eV, has (+1/−1) at 4.49 eV. That puts (+1/−1) 2.26 eV below HSE06's conduction-band bottom.", "At a charge of +1, it has 1 B at 1.91 Å and 3 Ca at 2.62 to 2.66 Å, where O had 1 B at 1.38 Å and 3 Ca at 2.34 to 2.43 Å. At a charge of −1, it has 4 Ca at 2.53 to 2.58 Å, 1 B at 2.61 Å and 4 O at 2.75 to 2.98 Å, where O had 1 B at 1.38 Å, 4 Ca at 2.34 to 2.72 Å and 4 O at 2.39 to 3.03 Å, and lies 0.6 Å off the site, and one B atom has moved 1.0 Å away from the defect's site.", "The remaining notes are on the crystal's structure and ground state.", "Learned potentials relaxed some other structures of this formula and put them higher, and DFT didn't calculate them, so one may still be lower."]}, "run_times": {"this_property": ["Our DFT code, r²SCAN DFPT permittivity and Born charges with their ground state (22 atoms, 50 k-points, further k-points of its own for the field's response): 7 s on 16 vCPUs (AMD EPYC).", "Our DFT code, RPA@r²SCAN dielectric matrix at one q-point with its ground state (22 atoms, 4 k-points, 1,054 empty bands, 150 eV screening cutoff): 21 s on 16 vCPUs (AMD EPYC).", "Our DFT code, DD-RSH-CAM single point (22 atoms, 3×3×3 k-mesh): 28 s on 16 vCPUs (AMD EPYC).", "Our DFT code, DD-RSH-CAM's screened stand-in single point with band energies (22 atoms, 3×3×3 k-mesh, bands at 1 k-point): 36 s on 16 vCPUs (AMD EPYC).", "Our DFT code, r²SCAN single point (22 atoms, 50 k-points): 4 s on 4 vCPUs (AMD EPYC 9R45).", "Our DFT code, HSE06 single point with band energies (22 atoms, 3×3×3 k-mesh, bands at 1 k-point): 49 s on 16 vCPUs (AMD EPYC).", "Our DFT code, r²SCAN single point with band energies (22 atoms, 108 k-points, bands at 4 k-points): 10 s on 4 vCPUs (AMD EPYC).", "Our DFT code, r²SCAN DFPT Γ-point phonons, permittivity and Born charges with their ground state (22 atoms, 50 k-points, further k-points of its own for the field's response): 35 s on 16 vCPUs (AMD EPYC).", "pydefect, finite-size charge corrections, 11 runs: 2 to 4 s each on 4 vCPUs, summing to 32 s.", "Its runs, timed or not, include those on the perfect crystal, and the semilocal search for the defect's structures."]}}